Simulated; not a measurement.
{"material": "amorphous Si₂₀Te₅₀S₃₀", "nominal_atomic_percent": {"S": 30.0, "Si": 20.0, "Te": 50.0}, "how_its_cells_were_made": "A learned potential (a NEP) cooled 6 melts of about 100 atoms (starting temperature 1200 K) at 0.7 K/ps, under 0.3 GPa, and another, PET-MAD, annealed them. VASP, in r²SCAN+rVV10 without spin, then relaxed each glass's atoms and volume at 0 K. The melts were cooled under a load, which was chosen to bring six trial glasses near their measured densities. So fast a quench leaves more disorder than a real glass has, and the composition may really crystallise or unmix.", "cell": "Number 4 of 6. One cell's values scatter about the glass's.", "atoms_in_the_cell": {"S": 30, "Si": 20, "Te": 50}, "structure": {"method": "A learned potential's quench, last relaxed in r²SCAN+rVV10 by our DFT code.", "cubic_cell_side_angstrom": 14.925, "positions_angstrom": {"S": [[12.08, 6.9, 8.55], [0.82, 6.32, 9.29], [11.09, 2.91, 1.87], [8.78, 7.3, 7.84], [4.33, 6.47, 9.94], [8.54, 4.64, 3.9], [6.0, 2.46, 2.6], [14.0, 3.72, 8.3], [6.33, 9.38, 9.3], [8.18, 4.52, 0.67], [10.96, 4.4, 13.6], [5.38, 7.55, 6.77], [11.3, 3.78, 6.49], [10.82, 10.18, 8.34], [12.78, 12.88, 10.29], [14.43, 11.64, 12.8], [13.94, 6.05, 5.48], [11.13, 8.01, 5.36], [2.83, 9.14, 8.81], [1.14, 11.96, 9.55], [11.13, 6.13, 1.75], [5.3, 5.62, 2.46], [13.94, 9.14, 7.17], [13.46, 9.37, 10.64], [11.43, 0.34, 4.26], [13.28, 5.92, 11.74], [12.38, 0.63, 7.69], [0.91, 14.6, 11.47], [13.91, 4.34, 0.06], [4.09, 13.59, 10.24]], "Si": [[4.7, 8.15, 8.71], [0.43, 5.82, 11.35], [13.01, 4.22, 13.02], [7.12, 8.57, 7.48], [12.78, 7.43, 6.6], [9.74, 4.56, 2.15], [2.06, 13.88, 9.8], [12.13, 2.7, 8.15], [11.87, 4.46, 0.62], [12.72, 11.17, 11.58], [12.53, 8.99, 8.78], [12.32, 13.38, 3.66], [4.3, 3.74, 2.87], [2.44, 7.46, 10.06], [5.65, 0.59, 7.74], [14.8, 12.8, 11.05], [9.9, 8.86, 6.89], [7.0, 4.34, 2.41], [13.41, 4.15, 6.28], [13.06, 0.62, 5.63]], "Te": [[4.28, 11.18, 4.77], [9.56, 0.29, 10.57], [1.73, 10.06, 5.24], [1.59, 7.81, 12.42], [13.1, 8.35, 14.49], [13.85, 9.92, 3.33], [5.99, 10.74, 1.05], [1.59, 0.53, 7.89], [10.77, 14.55, 12.96], [8.35, 9.17, 1.08], [10.51, 11.0, 12.77], [8.2, 3.55, 9.17], [6.94, 13.33, 8.11], [4.87, 8.69, 13.85], [0.92, 9.4, 1.51], [6.9, 12.88, 2.85], [2.49, 7.49, 4.82], [10.63, 11.58, 3.97], [4.79, 2.47, 9.23], [4.4, 10.89, 12.23], [7.67, 8.14, 13.52], [11.68, 9.89, 1.57], [14.22, 13.34, 5.35], [4.88, 9.11, 3.1], [3.79, 5.25, 13.11], [5.87, 3.44, 12.97], [4.88, 14.7, 0.64], [1.46, 6.84, 2.24], [5.9, 4.11, 6.39], [12.93, 13.25, 1.18], [3.41, 3.73, 5.24], [3.15, 12.55, 0.57], [3.68, 14.65, 6.32], [10.79, 8.19, 12.94], [6.58, 12.63, 12.83], [3.27, 1.62, 14.3], [7.65, 5.01, 11.41], [14.5, 2.52, 4.73], [8.39, 0.02, 14.32], [13.65, 2.2, 11.76], [8.24, 12.53, 10.48], [2.27, 3.04, 1.64], [14.92, 0.22, 1.53], [4.86, 0.79, 11.44], [7.21, 1.68, 6.1], [1.49, 3.66, 12.11], [8.06, 10.23, 5.88], [1.71, 13.42, 2.79], [9.33, 13.36, 1.72], [10.86, 3.01, 10.31]]}}, "density": {"method": "The volume that VASP's r²SCAN+rVV10 gave after the learned potential's quench.", "known_error": "It was about 4% under the measured density in 32 chalcogenide glasses and films.", "g_per_cm3": 3.95}, "thermal_conductivity": {"method": "Calculated by the harmonic theory of Allen and Feldman, in r²SCAN+rVV10 without spin, by our plane-wave PAW DFT code. That relaxed the cell's atoms again at its volume, to 0.003 eV/Å, and found its force constants by perturbation theory, at 300 eV and Γ. They were interpolated to 4×4×4 wavevectors. The long-ranged forces of the Born charges are left out in this cell, and the levels there are smeared by 0.05 eV. A mode's diffusivity sums its couplings to the others by the heat flux, and we gave that sum's delta function a Gaussian's standard deviation of 0.44 meV, which is four spacings of the lower half of the modes. The modes have Bose–Einstein statistics, and the structure is frozen at every temperature. Anharmonicity, the long free paths of sound waves, any electrons' heat and a film's interfaces are left out.", "known_error": "It usually reads low, and it failed its check on changes. For about 35 chalcogenide glasses and films at room temperature, it gave a median of about 0.75 of the measured value, and 0.6 to 1.15 for eight in ten. Most bulk selenides read about 0.7, as did Ge₂Sb₂Te₅, the best-measured film, while one laboratory's films and two Te-rich glasses mostly read high. It followed the changes among bulk Ge–Ga–Se glasses, but among like tellurides it did worse than assuming none. Other temperatures are unchecked, and many such glasses soften or crystallise below 600 K.", "at_300_k_w_per_m_k": 0.124, "along_x_y_and_z_at_300_k_w_per_m_k": [0.166, 0.1, 0.104], "by_temperature_w_per_m_k": {"100 K": 0.112, "150 K": 0.118, "200 K": 0.121, "250 K": 0.122, "300 K": 0.124, "400 K": 0.125, "500 K": 0.125, "600 K": 0.126}, "notes_on_the_results": {"cautions": ["Its response to a field was very uneven, or off by over 10% by the program's estimate, so it was run again without the field."]}}, "run_times": ["r²SCAN+rVV10 relaxation, perturbation theory with a field and Allen–Feldman sums in our DFT code (100 atoms): 996 s on 16 vCPUs (AMD EPYC).", "r²SCAN+rVV10 relaxation, perturbation theory and Allen–Feldman sums in our DFT code (100 atoms): 691 s on 16 vCPUs (AMD EPYC)."]}